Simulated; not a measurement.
{"formula": "Cs2Y2NpS6", "space_group": "C2/m", "property": "Bader charges", "method": {"name": "r²SCAN+rVV10, with Bader's analysis of the density", "program": "our DFT code", "known_error": "In our tests on over 100 crystals, our DFT code's and VASP's mean charges of an element differed by 0.01 e in the median, and by about 0.3 e at most, in perchlorates, where our DFT code's match a calculation with all the electrons."}, "notes": ["A Bader charge is not an oxidation state: in a salt it's usually smaller, and in an alloy it also counts how the atoms share the space.", "Our own script averages the atoms' charges, and gives any maximum of the density on a bond between two like atoms of a non-metal or metalloid to those atoms.", "The values leave out spin–orbit coupling.", "The remaining notes are on the crystal's structure and ground state.", "A partly filled 5f shell has several states in r²SCAN, and a calculation can end in one that is up to 0.1 eV per atom above the lowest, with another gap and another ranking of the magnetic orders.", "The ground state's moments on neptunium are the spins alone, without the orbital moments that spin–orbit coupling brings. The real moments on neptunium, and their order, may be quite different, or they may vanish.", "r²SCAN puts the filled 5f levels of neptunium too high and the empty ones too low, so the real gap may be much wider than r²SCAN's.", "With spin–orbit coupling a gap in r²SCAN+rVV10 is usually too narrow, so it needn't be nearer the real one than the gap without.", "r²SCAN+rVV10 can choose the wrong magnetic order, or give one to a crystal that really has none."], "caution": "The crystal's structure or ground state is in some doubt; see the notes after the results.", "values": {"mean_charges_e": {"Cs": 0.82, "Y": 2.03, "Np": 2.05, "S": -1.29}, "mean_basin_volumes_Å3": {"Cs": 37.3, "Y": 14.6, "Np": 19.1, "S": 33.5}}, "structure": {"cell": {"a": 6.95, "b": 12.032, "c": 8.5, "beta": 106.15}, "sites": [["Cs", "4g", 0, 0.1685, 0], ["Y", "4h", 0, 0.3336, 0.5], ["Np", "2c", 0, 0, 0.5], ["S", "4i", 0.2671, 0, 0.3215], ["S", "8j", 0.2246, 0.1645, 0.6787]], "relaxed_in": "r²SCAN+rVV10", "starting_structure": "a calculated one from the Alexandria database"}, "ground_state": {"method": "r²SCAN+rVV10", "program": "our DFT code", "energy_above_hull_meV_per_atom": 0, "magnetic_order": "antiferromagnetic", "kind_of_order_is_decided_in_this_method": false}, "notes_on_the_results": {"notes": ["The basins leave out 5% of the cell, where the density is under 0.001 electrons per bohr³.", "The remaining notes are on the crystal's structure and ground state.", "The magnetic order is undecided, since the orders that were compared may have ended in different structures or states."]}, "run_times": {"this_property": ["Our DFT code, r²SCAN+rVV10 single point with Bader charges (22 atoms, 72 k-points, spin-polarised): 2.6 min on 16 vCPUs (AMD EPYC)."]}}